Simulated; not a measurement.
{"formula": "Ba2CaV2Si4O14", "space_group": "P1", "property": "magnetic ground state among collinear orders", "method": {"name": "r²SCAN+U (U = 1 eV on V)", "program": "dft", "known_error": "On oxides and halides with a U in our tests, it told rightly whether a magnet has a net moment or is an antiferromagnet in 158 of 184, missed measured ordered moments by 0.3 μB on average, and gave an order to 10 of 11 that really have none. Its competing phases and elements may have used any of our builds. Put on one zero, their energies agreed within 0.13 meV per atom in nine of ten, but about one magnetic run in fifty ended in another state."}, "notes": ["The moments are spins alone, and a site's is that within a sphere whose radius is about 0.4 of its atom's shortest bond.", "A label such as V1 counts that element's sites, in the structure's order.", "In our tests on oxides, the gap in r²SCAN with a U missed measured ones by 0.5 eV on average, and was about as often too wide as too narrow."], "caution": "Some of these results are doubtful; see the notes after them.", "structure": {"cell": {"a": 5.82, "b": 7.223, "c": 8.025, "alpha": 89.93, "beta": 105.9, "gamma": 102.42}, "sites": [["Ba", "1a", 0, 0, 0], ["Ba", "1a", 0.3619, 0.4824, 0.8616], ["Ca", "1a", 0.1858, 0.2658, 0.4064], ["V", "1a", 0.0326, 0.6358, 0.2603], ["V", "1a", 0.2806, 0.8626, 0.5765], ["Si", "1a", 0.5536, 0.7885, 0.2105], ["Si", "1a", 0.6406, 0.2251, 0.2372], ["Si", "1a", 0.7091, 0.2696, 0.6352], ["Si", "1a", 0.7448, 0.7219, 0.6166], ["O", "1a", 0.0336, 0.8132, 0.7016], ["O", "1a", 0.148, 0.9242, 0.3529], ["O", "1a", 0.1647, 0.578, 0.4841], ["O", "1a", 0.2676, 0.6873, 0.1257], ["O", "1a", 0.3864, 0.2895, 0.1834], ["O", "1a", 0.4413, 0.1592, 0.6498], ["O", "1a", 0.5912, 0.8057, 0.7275], ["O", "1a", 0.5966, 0.0074, 0.1516], ["O", "1a", 0.6426, 0.7794, 0.4187], ["O", "1a", 0.6728, 0.4912, 0.6211], ["O", "1a", 0.7202, 0.6886, 0.1242], ["O", "1a", 0.7478, 0.2077, 0.4485], ["O", "1a", 0.8724, 0.3451, 0.1809], ["O", "1a", 0.9452, 0.2565, 0.7848]], "relaxed_in": "r²SCAN+U (U = 1 eV on V)", "starting_structure": "a calculated one from the Alexandria database"}, "values": {"magnetic_order": "ferrimagnetic", "kind_of_order_is_decided_in_this_method": true, "net_moment_μB_per_formula_unit": 0.0, "site_moments_μB": {"V1": 1.41, "V2": -1.43, "O2": 0.03, "O3": -0.03}, "list_of_orders": [{"order": "spins opposed in none of the V1–V2 pairs at 2.92 Å, all of the V1–V1 pairs at 5.83 Å and all of the V1–V2 pairs at 6.15 Å", "energy_meV_per_magnetic_atom": -0.3}, {"order": "spins opposed in none of the V1–V2 pairs at 2.92 Å, all of the V1–V1 pairs at 5.83 Å and half of the V1–V2 pairs at 6.15 Å", "energy_meV_per_magnetic_atom": -0.3}, {"order": "spins opposed in all of the V1–V2 pairs at 2.92 Å, all of the V1–V1 pairs at 5.83 Å and half of the V1–V2 pairs at 6.15 Å", "energy_meV_per_magnetic_atom": -0.2}, {"order": "the ground state's order (spins opposed in all of the V1–V2 pairs at 2.92 Å, none of the V1–V1 pairs at 5.83 Å and all of the V1–V2 pairs at 6.15 Å)", "energy_meV_per_magnetic_atom": -0.1}, {"order": "parallel spins", "energy_meV_per_magnetic_atom": 0}]}, "ground_state": {"method": "r²SCAN+U", "program": "dft", "energy_above_hull_meV_per_atom": 96}, "notes_on_the_results": {"notes": ["By their coarse meshes of k-points, the list's energies can be several meV off.", "Its opposed V moments are equal, as in an antiferromagnet, and it counts as ferrimagnetic only because no symmetry relates their sites. Spins are opposed in all of the V1–V2 pairs at 2.86 Å.", "No state is clearly lower than this one, of those found from 17 collinear starts. The list's distances and energies, per V, are from rougher runs with fewer k-points, on the structure relaxed from parallel spins. With the two compared states relaxed and with the full k-points, this state lies 8.5 meV per V below parallel spins. The order that is lowest in the list has no final run to set against this one, so the pattern of the opposed spins is in doubt. The list leaves out further states, from −0.2 up.", "The electrons with a U may settle in several states, and this is the lowest that a search found in this cell."]}}